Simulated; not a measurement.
{"step": "cyclo[CH2CH2CH2CH2CH]* → cyclo[CH2CH2CH2CHCH]* + H*", "face": "Al₃Ta(110)", "about": "Part of a network of reactions for the thermal atomic layer deposition of Al3Ta on itself. The slab was cut from the crystal at rev-vdW-DF2's lattice (a = 3.846, c = 8.550 Å), and is 8.1 Å thick, with its lowest 57% of atoms held and Al outermost. In rev-vdW-DF2 it had the lowest surface energy of 23 endings of 9 low-index faces that aren't polar, each in its smallest cell, at chemical potentials midway between those of the film's equilibria with its two neighbouring solids. In rev-vdW-DF2's tests of this slab with Cl, CO and an adatom, a finer k-mesh than the energies' moved an energy of adsorption by up to 0.01 eV (0.7%), a wider cell (where the site was the same) by 0.01 eV (0.6%), and more held layers by 0.04 eV (2.3%), where the percentages are of those energies' mean size.", "method": "Plane-wave PAW DFT in our DFT code. rev-vdW-DF2 made the structures and vibrations, from starts that learned potentials proposed, and r²SCAN+rVV10, optB88-vdW and RPBE are single points on those structures. optB88-vdW is close kin to rev-vdW-DF2, so their agreement shows little, and RPBE has no dispersion, so it binds large fragments too weakly. A star marks what is adsorbed. Each fragment is alone in its cell on a clean face, where a film that grows is crowded and rough. Energies are electronic, with no zero-point energy unless they say so. The slab is Al66Ta18, with its lowest 48 atoms held, in a cell of 1.40 nm² by 25 Å, with a dipole correction. Its k-mesh is 2×2 shifted for structures and 3×3 for energies, which are extrapolated from a Gaussian smearing of 0.2 eV. Each energy had a search for lower electronic states. rev-vdW-DF2's also tested for a magnet, and the other methods have spin only where it found one. Wavenumbers are with the slab held still, so by the reduced mass the stretch of a bond to one of its atoms is too low, by up to about half where that atom is much the lighter. Reactants and products are each at their lowest found, and apart, from runs that aren't among those timed here. Atoms count as bonded within 1.22 times the sum of their covalent radii plus 0.1 Å, and hollows of different stacking aren't told apart.", "search": "The learned potential PET-MAD began 18 scans and 40 guesses with the bonds half made, and refined the lowest, which it also tried at 24 other places. Another learned potential climbed from 32 copies of the lowest tops. DFT tried 4 of the lowest paths, and a lower one may exist. Moves between sites and conformers are taken to be faster than the step. One calculator jumped between all these structures, which is the likely cause of any warning on its trajectory's energy.", "known_errors": ["Against 15 barriers of small molecules on Ru, Rh, Ir and NiAl, derived from measurements (three are those of functionals that match molecular beams, one of them RPBE), the mean absolute error was 0.41 eV (46% of the mean size) in rev-vdW-DF2, 0.50 (55%) in r²SCAN+rVV10, 0.35 (39%) in optB88-vdW and 0.16 (18%) in RPBE. On average rev-vdW-DF2 put the 7 from the gas 0.56 eV (77%) too low, the 5 splittings on the surface 0.29 eV (31%) too low and the 3 recombinations 0.28 eV (22%) too high. In rev-vdW-DF2, 29 differences between them of over 0.2 eV (0.87 on average) were 58% off, and 86% had the right sign. So rev-vdW-DF2 missed our pass mark (0.2 eV and 25%, with differences under 50% off and 85% right in sign). RPBE met it. Trends between faces are barely tested. No measured case had a halogen, a precursor or a large ligand, or was on Mo or a silicide.", "A random 162 steps were searched again on PET-MAD alone, about three times as hard and from another seed. In rev-vdW-DF2 its top was over 0.1 eV lower (about 14% of a typical barrier) in 24, and that much higher in 11. Only 10 of the lower ones were converged saddles that lead to the products, and those were at most 0.5 eV lower.", "As a test of the program alone, VASP made r²SCAN+rVV10 single points on the same structures for 1099 steps of smaller fragments without spin. Its barriers differed from our DFT code's by a mean 0.004 eV (0.6% of their mean size), and by at most 0.03."], "outcome": "The top is a saddle that was converged on DFT's forces, with a negative curvature along its mode. DFT relaxations from its two sides gave the structures before and after it. Those could stop at 0.05 eV/Å, so either may be a shelf and no true minimum.", "top_above_the_reactants_eV": {"rev-vdW-DF2": 1.04, "r²SCAN+rVV10": 1.1, "optB88-vdW": 1.03, "RPBE": 1.04, "range": "0.07 eV, 7% of their mean size (0.07 eV without RPBE)"}, "reaction_energy_eV": {"rev-vdW-DF2": 0.71, "r²SCAN+rVV10": 0.81, "optB88-vdW": 0.69, "RPBE": 0.82, "range": "0.13 eV, 17% of their mean size (0.12 eV without RPBE)", "signs": "agree"}, "rates": {"about": "By transition-state theory, at kT/h over the highest in free energy of the top and the two sides, with no tunnelling, diffusion or count of equivalent paths. Where two fragments meet, a constant is per site, and is to be multiplied by both coverages. The adsorbate's atoms vibrate harmonically on a rigid slab, with imaginary modes and those under 50 cm⁻¹ raised to that, which understates the entropy of what is loosely bound.", "°C": [200, 300, 400], "forward": {"rev-vdW-DF2_zero_point_change_to_the_top_eV": -0.15, "rev-vdW-DF2_prefactor_over_the_top_at_300_°C_per_s": "6.2e+12", "log10_rate_constant_per_s": {"rev-vdW-DF2": [3.2, 4.9, 6.2], "r²SCAN+rVV10": [2.5, 4.4, 5.7], "optB88-vdW": [3.3, 5.0, 6.2], "RPBE": [3.2, 5.0, 6.2], "range": [0.8, 0.6, 0.5], "range_without_RPBE": [0.8, 0.6, 0.5]}}, "backward": {"rev-vdW-DF2_zero_point_change_to_the_top_eV": 0.02, "rev-vdW-DF2_prefactor_over_the_top_at_300_°C_per_s": "2.4e+13", "log10_rate_constant_per_s": {"rev-vdW-DF2": [9.7, 10.4, 10.9], "r²SCAN+rVV10": [10.0, 10.7, 11.1], "optB88-vdW": [9.4, 10.2, 10.7], "RPBE": [10.8, 11.3, 11.7], "range": [1.4, 1.1, 1.0], "range_without_RPBE": [0.6, 0.5, 0.4]}}}, "in_rev-vdW-DF2": {"apart": {"cyclo[CH2CH2CH2CH2CH]*": "C to 1 Al", "cyclo[CH2CH2CH2CHCH]*": "C to 1 Al (×2)", "H*": "H to 2 Al"}, "along_the_path": {"before": {"eV_against_the_top_on_the_structures_mesh": -1.01, "parting_C3–H4_Å": 1.12, "bonded": "C to 1 Al"}, "top": {"eV_against_the_top_on_the_structures_mesh": 0.0, "parting_C3–H4_Å": 1.95, "bonded": "C to 1 Al; H to 1 Al"}, "after": {"eV_against_the_top_on_the_structures_mesh": -0.25, "parting_C3–H4_Å": 2.94, "bonded": "H to 1 Al"}}, "at_the_top": {"bonds_to_the_slab_Å": {"C1–Al(s)": [2.33], "H4–Al(s)": [1.64]}, "own_bonds_Å": {"C1–C3": 1.39, "C3–C6": 1.5, "C6–C9": 1.54, "C1–C12": 1.53, "C9–C12": 1.54}, "bader_charge_e": -0.82, "bader_charges_e": {"C1": -0.35, "C3": -0.02, "C6": 0.05, "C9": 0.04, "C12": 0.04}, "work_function_eV": {"clean": 4.01, "with_it": 3.73}, "largest_move_of_a_slab_atom_Å": 0.18, "wavenumbers_cm-1": "317i 47 57 88 112 166 227 293 416 553 589 727 776 822 845 887 905 917 934 1001 1010 1078 1097 1162 1194 1255 1261 1283 1321 1407 1420 1434 1446 1638 2879 2899 2932 2940 2991 3005 3030 3103", "structure_Å": "C1 0.00 0.00 2.49; H2 -0.66 -0.86 2.33; C3 1.25 -0.20 3.05; H4 2.74 0.05 1.80; H5 1.72 -1.18 3.15; C6 1.67 0.99 3.87; H7 1.46 0.75 4.93; H8 2.74 1.23 3.80; C9 0.74 2.10 3.37; H10 1.19 2.57 2.48; H11 0.56 2.89 4.11; C12 -0.54 1.35 2.95; H13 -1.12 1.90 2.18; H14 -1.22 1.21 3.81; Al(s) 0.19 0.08 0.16; Al(s) 2.96 0.06 0.18"}}, "run_times": ["a search for a fragment's poses with the learned potential PET-MAD (98 atoms): 427 s on 16 vCPUs (AMD EPYC).", "a search for a step's saddles with the learned potential PET-MAD (98 atoms): 1,558 s on 16 vCPUs (Intel Xeon).", "rev-vdW-DF2 search for a saddle and its ends in our DFT code, with the learned potential PET-MAD choosing the steps, 2 runs (98 atoms): 451 to 814 s each on 16 vCPUs (AMD EPYC, Intel Xeon).", "rev-vdW-DF2 relaxation of a slab in our DFT code (84 atoms): 35 s on 16 vCPUs (AMD EPYC).", "rev-vdW-DF2 single point on a slab in our DFT code, with a search for lower electronic states, 3 runs (84 to 98 atoms): 18 to 287 s each on 16 vCPUs (AMD EPYC, Intel Xeon).", "r²SCAN+rVV10 single point on a slab in our DFT code, with a search for lower electronic states, 2 runs (84 to 98 atoms): 126 to 173 s each on 16 vCPUs (AMD EPYC).", "optB88-vdW single point on a slab in our DFT code, with a search for lower electronic states, 2 runs (84 to 98 atoms): 29 to 63 s each on 16 vCPUs (AMD EPYC).", "RPBE single point on a slab in our DFT code, with a search for lower electronic states, 2 runs (84 to 98 atoms): 28 to 52 s each on 16 vCPUs (AMD EPYC, Intel Xeon).", "searches for saddles and their ends with a learned potential, and not DFT (98 atoms): 10 s on one shared H100.", "rev-vdW-DF2 force constants of an adsorbate by finite differences in our DFT code, 3 runs (98 atoms): 670 to 1,623 s each on 16 vCPUs (AMD EPYC, Intel Xeon)."]}